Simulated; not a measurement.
{"formula": "La3SbN", "space_group": "P6_3/mmc", "property": "electric field gradients and quadrupole couplings", "method": {"name": "r²SCAN+rVV10", "program": "dft", "known_error": "In our tests on 74 crystals, none a known magnet or with a U, 83 quadrupole couplings lay typically 10% from the measured ones, but small ones can be far off, and in four salts with nearly degenerate d orbitals Fe's Mössbauer splittings were mostly 1.6 to 3 times too large."}, "notes": ["The gradients are for atoms at rest. Vzz is the tensor's principal value of largest size. A coupling is the size of eQVzz/h, for the isotope's tabulated quadrupole moment Q (Stone, IAEA, INDC(NDS)-0833, 2021).", "Spin–orbit coupling is left out, which can move the gradients at and beside Sb. In our tests it moved some heavy elements' by next to nothing, and Bi's in Bi₂Se₃ by over half.", "The gradients are those of the magnetic state, whose order, uneven filling of the orbitals or slight distortion can give a site a gradient or an asymmetry that the structure's symmetry forbids. Where it makes a site's atoms differ, the largest is given. An NQR line leaves out the hyperfine field of that order, which would split it."], "caution": "Some of these results are doubtful; see the notes after them.", "structure": {"cell": {"a": 7.067, "c": 5.951}, "sites": [["La", "6h", 0.8347, 0.6694, 0.25], ["Sb", "2c", "1/3", "2/3", 0.25], ["N", "2a", 0, 0, 0]], "relaxed_in": "r²SCAN+rVV10", "starting_structure": "a calculated one from the Alexandria database"}, "values": {"sites": {"La": {"Vzz_1e21_V_per_m2": 10.8, "asymmetry": 0.3, "isotope": "139La", "quadrupole_coupling_size_MHz": 54.0, "highest_NQR_line_MHz": 11.5}, "Sb": {"Vzz_1e21_V_per_m2": -0.86, "asymmetry": 0.0, "Vzz_axis": "along c", "isotope": "121Sb", "quadrupole_coupling_size_MHz": 11.3, "highest_NQR_line_MHz": 3.4}, "N": {"Vzz_1e21_V_per_m2": -0.53, "asymmetry": 0.0, "isotope": "14N", "quadrupole_coupling_size_MHz": 0.264, "highest_NQR_line_MHz": 0.198}}}, "ground_state": {"method": "r²SCAN+rVV10", "program": "dft", "energy_above_hull_meV_per_atom": 20, "magnetic_order": "ferromagnetic", "kind_of_order_is_decided_in_this_method": false}, "notes_on_the_results": {"notes": ["By Löwdin's projections, Sb's p orbital along the axis of Vzz holds 1.28 electrons, and the two across it 1.24 each on average. These counts move charge from anions to cations, so they compare only between sites with like neighbours, and to about 0.03 electron. In our tests an imbalance of under 0.2 electron followed the gradient poorly.", "At La and N, a coarser mesh of k-points may change the gradient by up to a quarter, or by 0.04 × 10²¹ V/m² where it is small.", "The remaining notes are on the crystal's structure and ground state.", "The magnetic order is undecided, since a rougher run with opposed spins, which are slight within the atomic spheres, ended near or below parallel spins and wasn't followed up. DFT often gives a metal weak moments that the real one lacks, so this one's may not be real."]}, "run_times": {"this_property": ["r²SCAN+rVV10 single point with electric field gradients, 2 runs (10 atoms, spin-polarised): 37 s (891 k-points) and 74 s (2,016 k-points) on 16 vCPUs.", "r²SCAN+rVV10 single point (10 atoms, 441 k-points, spin-polarised): 33 s on 16 vCPUs (AMD EPYC).", "Together these used 38 vCPU-minutes."]}}